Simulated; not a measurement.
{"series": "The ions of Hf(NMe2)₄₋ₙ(SMe)ₙ, in the gas", "what_changes": "the number of NMe2 ligands that SMe replaces, n", "about": "These values are gathered from the members' own records, and the series may have further members that aren't given here. A pair of members is compared in the methods that have both. The methods disagree on it if two put it in opposite orders, each by more than any stated margin, and it's otherwise too close to tell if one is within that margin. Signs are counted likewise. A percentage is null where the mean size is within the margin. Agreement between methods doesn't show that they're right.", "quantities": [{"quantity": "the vertical ionisation energy, in eV", "methods_and_checks": ["Single points in PySCF, in a triple-zeta basis with diffuse functions (quadruple zeta for CCSD(T)), on ωB97X-D3(BJ) structures, with a shared spin–orbit shift and, unless the value is vertical, zero-point energy. A member may never have been made. The check that follows covers only the members that are marked as within it. On 24 measured vertical ionisation energies of transition metals' compounds (d⁰ and d¹⁰ halides and oxides, metallocenes and two carbonyls), ωB97M-V is off by a mean of 0.22 eV (2.3%), which passes the limit of 5% that was set beforehand, as do its trends."], "members": [{"member": "Hf(NMe2)4", "ωB97M-V": 7.58, "PBE0-D3(BJ)": 7.06, "r²SCAN-D4": 6.7, "B2GP-PLYP-D3(BJ)": 7.54}, {"member": "Hf(NMe2)3(SMe)", "ωB97M-V": 7.89, "PBE0-D3(BJ)": 7.42, "r²SCAN-D4": 7.12, "B2GP-PLYP-D3(BJ)": 7.86}, {"member": "Hf(SMe)4", "ωB97M-V": 8.86, "PBE0-D3(BJ)": 8.4, "r²SCAN-D4": 8.12, "B2GP-PLYP-D3(BJ)": 8.67}], "agreement": {"margin": 0.05, "all methods": {"on_each_member's_sign": {"agree": 3, "disagree": 0}, "on_each_pair's_order": {"agree": 3, "disagree": 0}}, "PBE0-D3(BJ) against ωB97M-V": {"on_each_member's_sign": {"agree": 3, "disagree": 0}, "on_each_pair's_order": {"agree": 3, "disagree": 0}, "mean_difference": -0.483, "mean_absolute_difference_as_percent_of_the_mean_size": 6.0, "mean_absolute_difference_in_changes_between_members_as_percent_of_their_mean_size": 4.7}, "r²SCAN-D4 against ωB97M-V": {"on_each_member's_sign": {"agree": 3, "disagree": 0}, "on_each_pair's_order": {"agree": 3, "disagree": 0}, "mean_difference": -0.797, "mean_absolute_difference_as_percent_of_the_mean_size": 9.8, "mean_absolute_difference_in_changes_between_members_as_percent_of_their_mean_size": 10.9}, "B2GP-PLYP-D3(BJ) against ωB97M-V": {"on_each_member's_sign": {"agree": 3, "disagree": 0}, "on_each_pair's_order": {"agree": 3, "disagree": 0}, "mean_difference": -0.0867, "mean_absolute_difference_as_percent_of_the_mean_size": 1.1, "mean_absolute_difference_in_changes_between_members_as_percent_of_their_mean_size": 12.5}}}, {"quantity": "the adiabatic ionisation energy, in eV", "methods_and_checks": ["Single points in PySCF, in a triple-zeta basis with diffuse functions (quadruple zeta for CCSD(T)), on ωB97X-D3(BJ) structures, with a shared spin–orbit shift and, unless the value is vertical, zero-point energy. A member may never have been made. Each ion has the lowest form that any start reached. Other isomers weren't searched for, and may lie lower. The check that follows covers only the members that are marked as within it. On 23 measured adiabatic ionisation energies of transition metals' compounds (small oxides, carbonyls, Cp compounds and three monofluorides), ωB97M-V is off by a mean of 0.22 eV (2.9%), which passes the limit of 5% that was set beforehand, as do its trends."], "members": [{"member": "Hf(NMe2)4", "ωB97M-V": 6.95, "PBE0-D3(BJ)": 6.75, "r²SCAN-D4": 6.57, "B2GP-PLYP-D3(BJ)": 6.89}, {"member": "Hf(NMe2)3(SMe)", "ωB97M-V": 7.25, "PBE0-D3(BJ)": 7.04, "r²SCAN-D4": 6.89, "B2GP-PLYP-D3(BJ)": 7.2}, {"member": "Hf(SMe)4", "ωB97M-V": 8.25, "PBE0-D3(BJ)": 8.0, "r²SCAN-D4": 7.94, "B2GP-PLYP-D3(BJ)": 8.16}], "agreement": {"margin": 0.05, "all methods": {"on_each_member's_sign": {"agree": 3, "disagree": 0}, "on_each_pair's_order": {"agree": 3, "disagree": 0}}, "PBE0-D3(BJ) against ωB97M-V": {"on_each_member's_sign": {"agree": 3, "disagree": 0}, "on_each_pair's_order": {"agree": 3, "disagree": 0}, "mean_difference": -0.22, "mean_absolute_difference_as_percent_of_the_mean_size": 2.9, "mean_absolute_difference_in_changes_between_members_as_percent_of_their_mean_size": 3.8}, "r²SCAN-D4 against ωB97M-V": {"on_each_member's_sign": {"agree": 3, "disagree": 0}, "on_each_pair's_order": {"agree": 3, "disagree": 0}, "mean_difference": -0.35, "mean_absolute_difference_as_percent_of_the_mean_size": 4.7, "mean_absolute_difference_in_changes_between_members_as_percent_of_their_mean_size": 5.4}, "B2GP-PLYP-D3(BJ) against ωB97M-V": {"on_each_member's_sign": {"agree": 3, "disagree": 0}, "on_each_pair's_order": {"agree": 3, "disagree": 0}, "mean_difference": -0.0667, "mean_absolute_difference_as_percent_of_the_mean_size": 0.9, "mean_absolute_difference_in_changes_between_members_as_percent_of_their_mean_size": 3.1}}}, {"quantity": "the adiabatic electron affinity, in eV", "methods_and_checks": ["Single points in PySCF, in a triple-zeta basis with diffuse functions (quadruple zeta for CCSD(T)), on ωB97X-D3(BJ) structures, with a shared spin–orbit shift and, unless the value is vertical, zero-point energy. A member may never have been made. Each ion has the lowest form that any start reached. Other isomers weren't searched for, and may lie lower. The check that follows covers only the members that are marked as within it. On 36 measured adiabatic electron affinities of transition metals' compounds (mostly oxides and carbonyls, with only two halides), ωB97M-V is off by a mean of 0.20 eV (9.8%), which passes the limit of 12% that was set beforehand, as do its trends."], "members": [{"member": "Hf(NMe2)4", "note": "In ωB97M-V the anion lies above the neutral and a free electron, so it's at best metastable.", "ωB97M-V": -0.72, "PBE0-D3(BJ)": -0.66, "r²SCAN-D4": -0.55, "B2GP-PLYP-D3(BJ)": -0.73}, {"member": "Hf(NMe2)3(SMe)", "note": "In ωB97M-V the anion lies above the neutral and a free electron, so it's at best metastable.", "ωB97M-V": -0.39, "PBE0-D3(BJ)": -0.31, "r²SCAN-D4": -0.25, "B2GP-PLYP-D3(BJ)": -0.43}, {"member": "Hf(SMe)4", "ωB97M-V": 1.02, "PBE0-D3(BJ)": 1.04, "r²SCAN-D4": 1.05, "B2GP-PLYP-D3(BJ)": 0.91}], "agreement": {"margin": 0.05, "all methods": {"on_each_member's_sign": {"agree": 3, "disagree": 0}, "on_each_pair's_order": {"agree": 3, "disagree": 0}}, "PBE0-D3(BJ) against ωB97M-V": {"on_each_member's_sign": {"agree": 3, "disagree": 0}, "on_each_pair's_order": {"agree": 3, "disagree": 0}, "mean_difference": 0.0533, "mean_absolute_difference_as_percent_of_the_mean_size": 7.5, "mean_absolute_difference_in_changes_between_members_as_percent_of_their_mean_size": 3.4}, "r²SCAN-D4 against ωB97M-V": {"on_each_member's_sign": {"agree": 3, "disagree": 0}, "on_each_pair's_order": {"agree": 3, "disagree": 0}, "mean_difference": 0.113, "mean_absolute_difference_as_percent_of_the_mean_size": 16.0, "mean_absolute_difference_in_changes_between_members_as_percent_of_their_mean_size": 8.0}, "B2GP-PLYP-D3(BJ) against ωB97M-V": {"on_each_member's_sign": {"agree": 3, "disagree": 0}, "on_each_pair's_order": {"agree": 3, "disagree": 0}, "mean_difference": -0.0533, "mean_absolute_difference_as_percent_of_the_mean_size": 7.5, "mean_absolute_difference_in_changes_between_members_as_percent_of_their_mean_size": 5.7}}}, {"quantity": "the peak of the total cross section for ionisation by electrons, in Å²", "methods_and_checks": ["The binary-encounter-Bethe (BEB) model, on PySCF's Hartree–Fock orbitals with its threshold moved to DFT's ionisation energy, or on G₀W₀'s levels from ωB97X-D3(BJ). Both have core potentials beyond Ne. On 1 measured peak cross section of a transition metal's compound, BEB on Hartree–Fock's levels is off by 0.30 Å² (2.0%), but that is too few to judge."], "members": [{"member": "Hf(NMe2)4", "BEB on Hartree–Fock's levels": 35.7, "BEB on G₀W₀'s levels": 40.8}, {"member": "Hf(NMe2)3(SMe)", "BEB on Hartree–Fock's levels": 33.8, "BEB on G₀W₀'s levels": 39.0}, {"member": "Hf(SMe)4", "BEB on Hartree–Fock's levels": 30.1, "BEB on G₀W₀'s levels": 34.1}], "agreement": {"BEB on G₀W₀'s levels against BEB on Hartree–Fock's levels": {"on_each_member's_sign": {"agree": 3, "disagree": 0}, "on_each_pair's_order": {"agree": 3, "disagree": 0}, "mean_difference": 4.77, "mean_absolute_difference_as_percent_of_the_mean_size": 14.4, "mean_absolute_difference_in_changes_between_members_as_percent_of_their_mean_size": 21.4}}}, {"quantity": "the mean static electronic polarisability, in Å³", "methods_and_checks": ["ωB97M-V without its VV10 term, in PySCF, with all electrons in x2c-TZVPPall and diffuse functions. The polarisability is the electronic part alone, from the dipole in small static fields. The check that follows covers only the members that are marked as within it. On 16 measured polarisabilities (of hydrides, halides, three metallocenes and OsO4), ωB97M-V is off by a mean of 0.31 Å³ (3.6%), which passes the limit of 6% that was set beforehand, as do its trends."], "members": [{"member": "Hf(NMe2)4", "ωB97M-V": 27.3}, {"member": "Hf(NMe2)3(SMe)", "ωB97M-V": 27.1}, {"member": "Hf(SMe)4", "ωB97M-V": 26.3}]}]}